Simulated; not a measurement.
{"formula": "Ba3LaScS6", "space_group": "R-3c", "property": "Seebeck coefficient against doping and temperature", "of": {"carriers": "holes"}, "method": {"name": "Boltzmann equation at a constant relaxation time, on HSE06's bands with spin–orbit coupling, as our own script fitted them to its levels and r²SCAN's", "program": "The DFT code and BoltzTraP2 26.3.1", "known_error": "In our only tests with gaps over 1 eV in r²SCAN, on three oxides and TiCoSb, whose gaps reach 2.2 eV, it fell short of all 14 measured coefficients, typically by a third. Our checks add no k-points between the lines that a note describes, so a value can occasionally be off by several times what they show, above all where many bands cross near an edge, as in a supercell."}, "notes": ["Each mass is that of one parabolic band with as many holes and the same conductivity or Seebeck coefficient.", "The values without an axis are for grains of all orientations side by side.", "While one sign of carrier conducts, the coefficient depends on how the relaxation time changes with energy, and not on its length. The second set of values has scattering in proportion to the density of states, which in doped crystals missed measurements by more, nearly always falling short, and sometimes had the wrong sign.", "Doping only moves the Fermi level in the static crystal's bands, which is crude at 10²¹ per cm³. Phonon drag and polarons are left out, and whether the crystal can be so doped or so heated isn't calculated.", "The remaining notes are on the crystal's structure and ground state.", "The gap in r²SCAN+rVV10 is typically 20 to 30% too narrow, by our tests."], "caution": "Some of these results are doubtful; see the notes after them.", "structure": {"cell": {"a": 12.09, "c": 14.207}, "sites": [["Ba", "18e", 0.3749, 0, 0.25], ["La", "6a", 0, 0, 0.25], ["Sc", "6b", 0, 0, 0], ["S", "36f", 0.0241, 0.1827, 0.3899]], "relaxed_in": "r²SCAN+rVV10", "starting_structure": "a guess, made by putting other elements into another crystal's structure, and relaxing or resizing it with learned potentials"}, "values": {"net_doping_per_cm3": [1e+18, 1e+19, 1e+20, 1e+21], "seebeck_coefficient_microvolt_per_K": {"300 K": [632, 436, 250, 115], "600 K": [754, 556, 360, 178], "900 K": [804, 606, 408, 215]}, "seebeck_coefficient_with_scattering_by_density_of_states_microvolt_per_K": {"300 K": [523, 327, 146, 40], "600 K": [662, 464, 271, 116], "900 K": [739, 541, 345, 170]}, "seebeck_coefficient_by_axis_microvolt_per_K": {"a": {"300 K": [631, 434, 247, 115], "600 K": [752, 554, 358, 177], "900 K": [800, 602, 404, 211]}, "c": {"300 K": [637, 440, 256, 113], "600 K": [758, 560, 364, 182], "900 K": [811, 613, 415, 224]}}, "conductivity_over_relaxation_time_1e18_per_ohm_m_s": {"300 K": [0.012, 0.12, 1.1, 7.8], "600 K": [0.0078, 0.078, 0.77, 6.7], "900 K": [0.0064, 0.064, 0.63, 5.8]}, "conductivity_over_relaxation_time_by_axis_1e18_per_ohm_m_s": {"a": {"300 K": [0.013, 0.12, 1.1, 7.9], "600 K": [0.008, 0.08, 0.78, 6.8], "900 K": [0.0064, 0.064, 0.64, 5.9]}, "c": {"300 K": [0.011, 0.11, 1.0, 7.7], "600 K": [0.0075, 0.075, 0.73, 6.5], "900 K": [0.0062, 0.062, 0.62, 5.8]}}, "fermi_level_below_the_valence_band_top_eV": {"300 K": [-0.12, -0.06, 0.01, 0.09], "600 K": [-0.32, -0.2, -0.08, 0.06], "900 K": [-0.54, -0.36, -0.18, 0.01]}, "conductivity_mass_in_electron_masses": {"300 K": [2.3, 2.4, 2.5, 3.6], "600 K": [3.6, 3.6, 3.7, 4.2], "900 K": [4.4, 4.4, 4.5, 4.8]}, "seebeck_mass_in_electron_masses": {"300 K": [2.9, 3.0, 3.2, 4.3], "600 K": [3.8, 3.8, 3.8, 4.0], "900 K": [3.7, 3.7, 3.7, 3.7]}, "highest_power_factor_over_relaxation_time_1e10_W_per_m_K2_s": {"300 K": 10, "600 K": 21, "900 K": 27}, "doping_at_that_power_factor_per_cm3": {"300 K": 9e+20, "600 K": 1e+21, "900 K": 1e+21}, "seebeck_coefficient_at_that_power_factor_microvolt_per_K": {"300 K": 122, "600 K": 178, "900 K": 215}, "gap_of_these_bands_eV": 2.95}, "ground_state": {"method": "r²SCAN+rVV10", "program": "dft", "energy_above_hull_meV_per_atom": 0, "magnetic_order": "none"}, "notes_on_the_results": {"notes": ["The bands are r²SCAN's, corrected by a fit to HSE06's own levels at 34 k-points. Near the edges the fit misses a point that is left out of it by about 4 meV, on average.", "The bands have a gap of 2.95 eV, against a gap of 2.36 eV in r²SCAN with spin–orbit coupling. HSE06 places f bands only roughly, so these results would be unreliable if the narrow f bands of La lay near a band edge, which this calculation doesn't tell.", "Within 0.3 eV of their top, the valence bands have maxima at Γ (one valley, shared by 2 bands), at the zone-boundary point k = (0, 1, 0.5) (one valley, 0.11 eV lower), at Γ (one valley, 0.14 eV lower), at a point near k = (0.31, 0.37, 0.5) (6 valleys, 0.17 eV lower) and further off at other points. Here k is in the reciprocal axes of the conventional cell. Valleys with a barrier of under 15 meV between them count as one. Where two bands cross, the interpolation can make the crossing look like a valley.", "The sums count the calculated bands' states within 1.2 eV of the band edges, with BoltzTraP2's limit on the Fermi function's argument (fd._FD_XMAX) set to 60. For the second set, our script finds the mean squared velocity at each energy in bins of 0.005 meV, on up to eight randomly shifted k-meshes.", "BoltzTraP2 interpolated the bands from 1,592 k-points that symmetry leaves distinct, and misses further points near the edges by about 1 meV. The crystal's lattice planes lie up to 8.4 Å apart, so each k-point near a band edge was put on a line of 16 across the zone, at right angles to those planes. As a check, the sums were repeated with lines of half as many, with other random shifts. That changes the given tables of Seebeck coefficients and conductivities by 2% or less, with a coefficient's size taken as at least 86 μV/K and at most 500.", "The highest power factor is sought among the dopings of 10¹⁷ to 10²¹ per cm³ that give the coefficient the carriers' own sign, and leave the Fermi level within 0.5 eV of the gap. At 600 and 900 K it is still rising at one of those limits."]}, "run_times": {"this_property": ["r²SCAN single point, 2 runs (22 atoms): 15 s (3×3×3 k-mesh) and 33 s (80 k-points) on 4 vCPUs (AMD EPYC).", "r²SCAN single point with band energies, 3 runs (22 atoms, 3×3×3 k-mesh): from 11 s (bands at 19 k-points) to 14 s (bands at 27 k-points) on 16 vCPUs (AMD EPYC), summing to 38 s.", "r²SCAN+SOC single point with band energies, 8 runs (22 atoms, 3×3×3 k-mesh): from 15 s (bands at 13 k-points) to 95 s (bands at 55 k-points) on 16 vCPUs, summing to 7.1 min.", "Gaussian-process model of a hybrid's correction to the bands, 3 runs: 1 to 3 s each on 4 vCPUs (AMD EPYC), summing to 6 s.", "HSE06+SOC single point with band energies, 3 runs (22 atoms, 2×2×2 k-mesh, light settings): from 2.4 min (bands at 9 k-points) to 6.2 min (bands at 12 k-points) on 32 vCPUs, summing to 14 min.", "r²SCAN+SOC single point with band energies, 18 runs (22 atoms, 3×3×3 k-mesh): from 77 s (bands at 76 k-points) to 7.6 min (bands at 75 k-points) on 16 vCPUs (Intel Xeon), summing to 70 min.", "BoltzTraP2, band interpolation and Boltzmann transport, 2 runs (22 atoms, 23 bands): 26 s (785 irreducible k-points) and 44 s (1,592 irreducible k-points) on 4 vCPUs (Intel Xeon).", "BoltzTraP2, band interpolation and search for valleys (22 atoms, 23 bands, 236 irreducible k-points): 3 s on 4 vCPUs (Intel Xeon).", "Together these used 28 vCPU-hours."]}}